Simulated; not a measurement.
{"formula": "LiTaO3", "space_group": "Pnma", "property": "lattice thermal conductivity", "of": {"temperature_K": 300}, "method": {"name": "harmonic phonons by finite displacements in r²SCAN", "program": "Our DFT code for the forces and phonopy 4.13 for the interpolation, with our own scripts for the force constants and sums", "known_error": "In our tests of r²SCAN, 11 of 136 crystals with a measured structure had an imaginary mode, and in 7 crystals whose lowest mode was at 20i to 73i cm⁻¹, VASP's lay within 9 cm⁻¹ of it."}, "notes": ["Wavevectors q are in the reciprocal axes of the conventional cell.", "The values leave out spin–orbit coupling.", "The remaining notes are on the crystal's structure and ground state.", "In a wide-gap oxide of Ti, V, Nb, Ta, Mo or W, the gap in r²SCAN is typically 0 to 15% below the measured edge of absorption, by our tests."], "caution": "Some of these results are doubtful; see the notes after them.", "values": {"conductivity_W_per_m_K": null}, "structure": {"cell": {"a": 5.076, "b": 8.499, "c": 4.702}, "sites": [["Li", "4a", 0, 0, 0], ["Ta", "4c", 0.0564, 0.25, 0.4431], ["O", "4c", 0.3917, 0.25, 0.6924], ["O", "8d", 0.2022, 0.6023, 0.7068]], "relaxed_in": "r²SCAN", "starting_structure": "a calculated one from the Materials Project"}, "ground_state": {"method": "r²SCAN", "program": "our DFT code", "energy_above_hull_meV_per_atom": 111, "magnetic_order": "none"}, "notes_on_the_results": {"notes": ["No conductivity was calculated, since the Boltzmann equation needs every phonon to be real.", "There are imaginary modes at 5 of the 8 wavevectors that were calculated. The lowest calculated mode is 92i cm⁻¹ at q = (0, 0, 1/2). It has 55% of its kinetic energy on O and 45% on Li. Li moves furthest. So the crystal would distort at 0 K, unless zero-point motion prevents it. Heat can make such a structure stable, which harmonic phonons can't show.", "The remaining notes are on the crystal's structure and ground state.", "The crystal lies 111 meV per atom above another structure of this formula, a measured one (COD 2101846) in space group R3c."]}, "run_times": {"this_property": ["Our DFT code, r²SCAN single point (20 atoms, 96 k-points): 8 s on 4 vCPUs (AMD EPYC).", "Our DFT code, r²SCAN single point, 80 runs: from 5 s (20 atoms, 96 k-points) to 23 s (40 atoms, 48 k-points) on 16 vCPUs (AMD EPYC), summing to 21 min.", "Our DFT code, r²SCAN DFPT permittivity and Born charges with their ground state (20 atoms, 48 k-points, further k-points of its own for the field's response): 10 s on 16 vCPUs (AMD EPYC).", "phonopy, phonon spectrum and thermal properties from given force constants (20 atoms): 9 s on 4 vCPUs (Intel Xeon).", "phonopy, phonon density of states from given force constants (20 atoms): 3 s on 4 vCPUs (Intel Xeon).", "Together these used 5.6 vCPU-hours."]}}